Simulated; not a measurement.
{"formula": "LaZrCu10", "space_group": "Pmmm", "property": "plasma frequency and Fermi velocity", "method": {"name": "r²SCAN", "program": "The DFT code and BoltzTraP2 26.3.1", "known_error": "In our tests on 28 metals, its plasma frequencies missed the measured ones by 13% in the median and were mostly too high, most of all in the magnets Fe and FeSn, at 1.7 and 2.6 times the measured."}, "notes": ["BoltzTraP2 interpolated the bands from 1368 irreducible k-points. The sums over the Fermi surface are at 300 K, without spin–orbit coupling. The plasma frequency is Drude's, unscreened. All electrons are taken to have one mean free path λ, which isn't calculated. Correlations that make electrons heavier are left out."], "structure": {"cell": {"a": 4.053, "b": 4.976, "c": 8.663}, "sites": [["La", "1a", 0, 0, 0], ["Zr", "1g", 0, 0.5, 0.5], ["Cu", "1d", 0.5, 0, 0.5], ["Cu", "1f", 0.5, 0.5, 0], ["Cu", "2q", 0, 0, 0.3434], ["Cu", "2r", 0, 0.5, 0.1809], ["Cu", "4v", 0.5, 0.2571, 0.2629]], "relaxed_in": "r²SCAN", "starting_structure": "a calculated one from the Alexandria database"}, "values": {"plasma_frequency_eV": 4.19, "rms_fermi_velocity_1e5_m_per_s": 3.73, "resistivity_times_mean_free_path_1e-16_ohm_m2": 11.4, "lowest_plasma_frequency_eV": 3.48, "highest_plasma_frequency_eV": 5.24, "resistivity_times_mean_free_path_along_best_axis_1e-16_ohm_m2": 7.83, "resistivity_times_mean_free_path_along_worst_axis_1e-16_ohm_m2": 15.2}, "ground_state": {"method": "r²SCAN", "program": "dft", "energy_above_hull_meV_per_atom": 44, "magnetic_order": "none"}, "notes_on_the_results": {"notes": ["The plasma frequency is 5.24 eV along a, 3.61 along b and 3.48 along c, with a root mean square of 4.19. On their own k-mesh, these sums have 0.70 states per eV and atom at the Fermi level.", "The resistivity times λ is 7.83 × 10⁻¹⁶ Ω m² along a, 14.2 along b and 15.2 along c, with a harmonic mean of 11.4."]}, "run_times": {"this_property": ["r²SCAN single point with band energies, 8 runs (12 atoms, 252 k-points): from 10 s (bands at 90 k-points) to 30 s (bands at 216 k-points) on 16 vCPUs, summing to 2.8 min.", "BoltzTraP2, band interpolation and Boltzmann transport, 4 runs (12 atoms, 9 bands): from 5 s (90 irreducible k-points) to 17 s (1,368 irreducible k-points) on 4 vCPUs (AMD EPYC), summing to 34 s.", "Together these used 47 vCPU-minutes."]}}